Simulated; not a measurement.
{"step": "Si2H6* → 2 SiH3*", "covered_by": "Si*, 18 in the cell, or 14.5 a nm²", "face": "tetragonal WSi₂(112)", "about": "Part of a network of reactions for the thermal atomic layer deposition of WSi2 on itself. The slab was cut from the crystal at rev-vdW-DF2's lattice (a = 3.226, c = 7.858 Å), and is 8.4 Å thick, with its lowest 57% of atoms held and Si outermost. In rev-vdW-DF2 it had the lowest surface energy of 19 endings of 9 low-index faces that aren't polar, each in its smallest cell, at chemical potentials midway between those of the film's equilibria with its two neighbouring solids. In rev-vdW-DF2's tests of this slab with Cl, CO and an adatom, a finer k-mesh than the energies' moved an energy of adsorption by up to 0.005 eV (0.3%), a wider cell (where the site was the same) by 0.04 eV (2.4%), and more held layers by 0.09 eV (5.5%), where the percentages are of those energies' mean size. Its outer atoms shift off their symmetric places, in patterns that lie within 0.02 eV a cell of one another. The film is taken to be this form of the crystal, though it may grow in another, or be amorphous.", "method": "Plane-wave PAW DFT in our DFT code. rev-vdW-DF2 made the structures and vibrations, from starts that learned potentials proposed, and r²SCAN+rVV10, optB88-vdW and RPBE are single points on those structures. optB88-vdW is close kin to rev-vdW-DF2, so their agreement shows little. RPBE has no dispersion, so it binds large fragments too weakly, to the slab and to each other. A star marks what is adsorbed. Energies are electronic, with no zero-point energy unless they say so. PET-MAD ran with D3 dispersion. The slab is W24Si60, with its lowest 48 atoms held, in a cell of 1.24 nm² by 27.5 Å, with a dipole correction. Its k-mesh is 2×2 shifted for structures and 3×3 for energies, which are extrapolated from a Gaussian smearing of 0.2 eV. Each energy had a search for lower electronic states. rev-vdW-DF2's also tested for a magnet, and the other methods have spin only where it found one. In a bond or a structure the slab's atoms are marked (s) and the layer's (l), and z is from the slab's highest atom under the layer alone. Atoms count as bonded within 1.22 times the sum of their covalent radii plus 0.1 Å, and hollows of different stacking aren't told apart. Wavenumbers are with the slab held still, so by the reduced mass the stretch of a bond to one of its atoms is too low, by up to about half where that atom is much the lighter. The layer is held still too, so the stretch of a heavy atom's bond to one of its light atoms can be several times too low. The layer serves as the surface. Its atoms stay near their places in the lowest arrangement found in which all touch the slab, and none of the slab's moves by over about 1.8 Å. Each energy is taken against that layer alone. Whatever the equation names is added to the whole layer. Whether such a layer would form, or last at a process's temperature, isn't tested here. Each reactant and product is at its lowest found, in a cell of its own with the whole layer. But Si2H6* was sought by landing the free molecule, so a lower form may lie behind a barrier. A path may pass through such a form, and the values still count from the given one.", "the_layer_alone_in_rev-vdW-DF2": {"copies_by_their_bonds": {"Si to 1 Si": 7, "Si to 2 Si and 1 W": 6, "Si to 2 Si": 2, "Si to 1 Si and 1 W": 1, "Si to 3 Si and 1 W": 1, "Si to 3 Si": 1}, "contacts_of_bonding_length_between_copies": {"Si–Si": 27}, "it_rebuilds_the_face": "It moves atoms of the slab by up to about 1.4 Å."}, "search": "The learned potential PET-MAD began 18 scans and 40 guesses with the bonds half made, and refined the lowest. DFT tried 3 of its lowest paths, and a lower one may exist. Moves between sites are taken to be faster than the step.", "known_errors": ["Against 15 barriers of small molecules on Ru, Rh, Ir and NiAl, derived from measurements (three are those of functionals that match molecular beams, one of them RPBE), the mean absolute error was 0.41 eV (46% of the mean size) in rev-vdW-DF2, 0.50 (55%) in r²SCAN+rVV10, 0.35 (39%) in optB88-vdW and 0.16 (18%) in RPBE. On average rev-vdW-DF2 put the 7 from the gas 0.56 eV (77%) too low, the 5 splittings on the surface 0.29 eV (31%) too low and the 3 recombinations 0.28 eV (22%) too high. In rev-vdW-DF2, 29 differences between them of over 0.2 eV (0.87 on average) were 58% off, and 86% had the right sign. So rev-vdW-DF2 missed our pass mark (0.2 eV and 25%, with differences under 50% off and 85% right in sign). RPBE met it. Trends between faces are barely tested. No measured case had a halogen, a precursor or a large ligand, or was on Mo or a silicide.", "That check is of clean faces. Among spectators only two values were checked, water's binding among O on Ru and CO's barrier to burning among O on Rh (with 0.44 of a layer, against the measured 0.5), and the mean absolute error was 0.18 eV (20% of the mean size) in rev-vdW-DF2, 0.33 (37%) in r²SCAN+rVV10, 0.18 (21%) in optB88-vdW and 0.27 (30%) in RPBE. These are too few for a pass.", "A lower arrangement may exist. A fragment that is no step's reactant has seldom had such a start.", "Of 161 random states and tops on covered faces, a search twice as long from another seed found one lower by over 0.1 eV for 29 (18%), by 1.12 eV at most, and only a higher one for 25. It found one for 1 of the 2 that had none.", "In 14 random cases with no spin in the narrower cells, VASP's r²SCAN+rVV10 gave the saddles' heights over their two ends within 0.008 eV of this program's on average (1.0% of their mean size), and 0.04 eV at worst."], "outcome": "The top is a saddle that was converged on DFT's forces, with a negative curvature along its mode. DFT relaxations from its two sides gave the structures before and after it. Those could stop at 0.05 eV/Å, so either may be a shelf and no true minimum.", "top_above_the_reactants_eV": {"covered": {"rev-vdW-DF2": 1.01, "r²SCAN+rVV10": 1.02, "optB88-vdW": 1.18, "RPBE": 1.3, "range": "0.29 eV, 26% of their mean size (0.17 eV without RPBE)"}, "clean": {"rev-vdW-DF2": 0.55, "r²SCAN+rVV10": 0.49, "optB88-vdW": 0.66, "RPBE": 0.73}}, "top_above_the_free_molecule_eV": {"clean": {"rev-vdW-DF2": 0.16, "r²SCAN+rVV10": 0.11, "optB88-vdW": 0.19, "RPBE": 0.94}}, "top_above_the_products_eV": {"covered": {"rev-vdW-DF2": 2.6, "r²SCAN+rVV10": 2.71, "optB88-vdW": 3.26, "RPBE": 2.82, "range": "0.66 eV, 23% of their mean size (0.66 eV without RPBE)"}}, "rates": {"about": "By transition-state theory, at kT/h over the highest in free energy of the top and the two sides, with no tunnelling, diffusion or count of equivalent paths. Where two fragments meet, a constant is per site, and is to be multiplied by both coverages. The adsorbate's atoms vibrate harmonically on a rigid slab, with imaginary modes and those under 50 cm⁻¹ raised to that, which understates the entropy of what is loosely bound. They leave out the layer's own vibrations and the entropy of its arrangements.", "°C": [200, 300, 400], "forward": {"rev-vdW-DF2_zero_point_change_to_the_top_eV": -0.01, "rev-vdW-DF2_prefactor_over_the_top_at_300_°C_per_s": "1.6e+11", "log10_rate_constant_per_s": {"rev-vdW-DF2": [0.6, 2.4, 3.7], "r²SCAN+rVV10": [0.5, 2.3, 3.6], "optB88-vdW": [-1.2, 1.0, 2.5], "RPBE": [-2.5, -0.1, 1.6], "range": [3.1, 2.5, 2.1], "range_without_RPBE": [1.8, 1.4, 1.2]}}}, "in_rev-vdW-DF2": {"apart": {"Si2H6*": "no bond to the slab", "SiH3*": "Si to 1 Si"}, "along_the_path": {"before": {"eV_against_the_top_on_the_structures_mesh": -1.06, "parting_Si1–Si5_Å": 2.35, "bonded": "no bond to the slab"}, "top": {"eV_against_the_top_on_the_structures_mesh": 0.0, "parting_Si1–Si5_Å": 2.52, "bonded": "Si to 1 Si (×2)"}, "after": {"eV_against_the_top_on_the_structures_mesh": -0.8, "parting_Si1–Si5_Å": 3.29, "bonded": "Si to 1 Si (×2)"}}, "at_the_top": {"bonds_to_the_slab_Å": {"Si1–Si(l)": [2.8], "Si5–Si(l)": [2.72]}, "own_bonds_Å": {"Si1–H2": 1.5, "Si1–H3": 1.5, "Si1–H4": 1.49, "Si1–Si5": 2.52, "Si5–H6": 1.49, "Si5–H7": 1.5, "Si5–H8": 1.49}, "bader_charge_e": 0.04, "bader_charges_e": {"Si1": 1.91, "H2": -0.65, "H3": -0.62, "H4": -0.63, "Si5": 1.93, "H6": -0.63, "H7": -0.62, "H8": -0.65}, "work_function_eV": {"the_layer_alone": 4.77, "with_it": 4.4}, "wavenumbers_cm-1": "154i 54 70 110 127 234 274 297 410 452 477 494 777 808 831 866 901 912 2051 2074 2091 2135 2144 2162"}}, "notes": ["Si2H6* is taken as it lands from the gas, with no full bond from its Si to the slab. A form with one may be much lower, and may be the one in which it lands on another face.", "The two faces' tops are bound in unlike ways, so their difference includes a change of path."], "doubts": ["Some of these results are doubtful; see the notes after them."], "notes_on_the_results": {"doubts": ["Si2H6* moves an atom of the slab or the layer by 1.23 Å, so it doesn't simply lie on the face as that was cut.", "In rev-vdW-DF2 3 of 6 starts of Si2H6* didn't stay as they were. The lowest of those moved an atom of the surface by 1.8 Å, 0.36 eV above the given state.", "SiH3* moves distant atoms of the slab or the layer by up to 0.58 Å, so its energy may include a change of the face itself."]}, "run_times": ["a search for a fragment's layers with the learned potential PET-MAD (113 atoms): 3,032 s on 16 vCPUs (AMD EPYC).", "anneals by molecular dynamics, and relaxations with a learned potential, and not DFT (102 atoms): 103 s on one shared H100.", "relaxations with a learned potential, and not DFT (102 atoms): 2 s on one shared H100.", "rev-vdW-DF2 relaxation of a slab in our DFT code, 5 runs (102 atoms): 54 to 123 s each on 16 vCPUs (AMD EPYC).", "rev-vdW-DF2 single point on a slab in our DFT code, with a search for lower electronic states, 4 runs (102 to 110 atoms): 28 to 286 s each on 16 vCPUs (AMD EPYC).", "a search for a fragment's poses with the learned potential PET-MAD (110 atoms): 375 s on 16 vCPUs (Intel Xeon).", "a search for a step's saddles with the learned potential PET-MAD (110 atoms): 2,617 s on 16 vCPUs (AMD EPYC).", "rev-vdW-DF2 search for a saddle and its ends in our DFT code, with the learned potential PET-MAD choosing the steps (110 atoms): 812 s on 16 vCPUs (AMD EPYC).", "r²SCAN+rVV10 single point on a slab in our DFT code, with a search for lower electronic states, 2 runs (102 to 110 atoms): 154 to 344 s each on 16 vCPUs (AMD EPYC, Intel Xeon).", "optB88-vdW single point on a slab in our DFT code, with a search for lower electronic states, 2 runs (102 to 110 atoms): 45 to 46 s each on 16 vCPUs (AMD EPYC).", "RPBE single point on a slab in our DFT code, with a search for lower electronic states, 2 runs (102 to 110 atoms): 27 to 51 s each on 16 vCPUs (AMD EPYC).", "rev-vdW-DF2 force constants of an adsorbate by finite differences in our DFT code, 2 runs (110 atoms): 275 to 536 s each on 16 vCPUs (AMD EPYC, Intel Xeon)."]}